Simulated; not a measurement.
{"formula": "MgIr2Ga3", "space_group": "Cmmm", "property": "plasma frequency and Fermi velocity", "method": {"name": "r²SCAN", "program": "The DFT code and BoltzTraP2 26.3.1", "known_error": "In our tests on 28 metals, its plasma frequencies missed the measured ones by 13% in the median and were mostly too high, most of all in the magnets Fe and FeSn, at 1.7 and 2.6 times the measured."}, "notes": ["BoltzTraP2 interpolated the bands from 828 irreducible k-points. The sums over the Fermi surface are at 300 K, without spin–orbit coupling. The plasma frequency is Drude's, unscreened. All electrons are taken to have one mean free path λ, which isn't calculated. Correlations that make electrons heavier are left out."], "values": {"plasma_frequency_eV": 6.09, "rms_fermi_velocity_1e5_m_per_s": 9.91, "resistivity_times_mean_free_path_1e-16_ohm_m2": 13.8, "lowest_plasma_frequency_eV": 5.48, "highest_plasma_frequency_eV": 6.9, "resistivity_times_mean_free_path_along_best_axis_1e-16_ohm_m2": 12.6, "resistivity_times_mean_free_path_along_worst_axis_1e-16_ohm_m2": 15.6}, "structure": {"cell": {"a": 8.436, "b": 8.927, "c": 2.831}, "sites": [["Mg", "2a", 0, 0, 0], ["Ir", "4j", 0, 0.2647, 0.5], ["Ga", "2b", 0.5, 0, 0], ["Ga", "4e", 0.25, 0.25, 0]], "relaxed_in": "r²SCAN", "starting_structure": "a calculated one from the Alexandria database"}, "ground_state": {"method": "r²SCAN", "program": "dft", "energy_above_hull_meV_per_atom": 75, "magnetic_order": "none"}, "notes_on_the_results": {"notes": ["The plasma frequency is 6.90 eV along a, 5.80 along c and 5.48 along b, with a root mean square of 6.09. On their own k-mesh, these sums have 0.26 states per eV and atom at the Fermi level.", "The resistivity times λ is 12.6 × 10⁻¹⁶ Ω m² along a, 13.6 along c and 15.6 along b, with a harmonic mean of 13.8.", "The remaining notes are on the crystal's structure and ground state.", "The crystal's relaxation began in space group Cmcm with 12 atoms in the primitive cell, and ended within 0.03 Å of the higher symmetry of space group Cmmm."]}, "run_times": {"this_property": ["r²SCAN single point with band energies (6 atoms, 400 k-points, bands at 126 k-points): 18 s on 4 vCPUs (Intel Xeon).", "r²SCAN single point with band energies, 4 runs (6 atoms, 400 k-points): from 7 s (bands at 325 k-points) to 16 s (bands at 320 k-points) on 16 vCPUs (Intel Xeon), summing to 48 s.", "BoltzTraP2, band interpolation and Boltzmann transport, 3 runs (6 atoms, 4 bands): from 8 s (325 irreducible k-points) to 11 s (828 irreducible k-points) on 4 vCPUs (AMD EPYC), summing to 29 s.", "Together these used 16 vCPU-minutes."]}}